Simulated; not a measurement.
{"formula": "Li2YbTa2O7", "space_group": "I4/mmm", "property": "band gap", "method": {"name": "HSE06, without phonons or spin–orbit coupling", "program": "dft", "known_error": "In our tests on two compounds of divalent ytterbium, HSE06's gap without spin–orbit coupling was 0.3 and 0.85 eV narrower than the measured one."}, "notes": ["HSE06 with spin–orbit coupling isn't set up here for magnets.", "Spin–orbit coupling, which is left out, may change this gap.", "Coordinates of k are in the reciprocal axes of the conventional cell.", "The remaining notes are on the crystal's structure and ground state.", "r²SCAN binds trivalent Yb too weakly, by about 0.6 eV for each Yb atom beyond its usual error, and divalent YbCl₂ by 0.4, in our tests against measurement.", "r²SCAN can give a metal moments that are too large, or that the real one lacks, and can choose the wrong order."], "caution": "Some of these results are doubtful; see the notes after them.", "structure": {"cell": {"a": 3.923, "c": 18.209}, "sites": [["Li", "4d", 0, 0.5, 0.25], ["Yb", "2a", 0, 0, 0], ["Ta", "4e", 0, 0, 0.3872], ["O", "2b", 0, 0, 0.5], ["O", "4e", 0, 0, 0.2837], ["O", "8g", 0, 0.5, 0.0991]], "relaxed_in": "r²SCAN", "starting_structure": "a calculated one from the Alexandria database"}, "values": {"band_gap_eV": 0.64, "gap_type": "indirect", "valence_top_at": "zone-boundary point k = (0.5, 0.5, 0)", "conduction_bottom_at": "Γ", "least_direct_gap_eV": 0.7, "least_direct_gap_at": "Γ", "band_gap_with_spin_orbit_eV": null}, "ground_state": {"method": "r²SCAN", "program": "dft", "energy_above_hull_meV_per_atom": 39, "band_gap_eV": 0.0, "band_gap_with_spin_orbit_eV": 0.0, "magnetic_order": "ferromagnetic", "kind_of_order_is_decided_in_this_method": false}, "notes_on_the_results": {"notes": ["HSE06 loses the moments that r²SCAN has, so its result is for a state without any.", "The structure was relaxed as a metal's, since r²SCAN leaves it no gap.", "The remaining notes are on the crystal's structure and ground state.", "Another structure of this formula, one built by analogy with a form of Li₂SrTa₂O₇, in space group Cmcm, lies 30 meV per atom below the crystal.", "The magnetic order is undecided, since the lowest states are too close to rank with confidence.", "r²SCAN puts ytterbium's filled 4f states too high, which often closes a gap, and then makes its magnetic order unreliable. In that functional the crystal's electrons nearly fill whole bands, so the real one may well be a semiconductor.", "Spin–orbit coupling takes the ground state's density of states at the Fermi level from 0.36 to 1.36 per eV per atom. So large a change may come from a sharp peak, and is then unreliable.", "Spin–orbit coupling takes the ground state's largest spin moment from 0.17 to 0.08 μB.", "Its moment on Yb probably comes from its 4f states lying too high, since divalent Yb has none."]}, "run_times": {"this_property": ["HSE06 single point with band energies, 2 runs (12 atoms, 147 k-points, spin-polarised): 4.3 min (bands at 3 k-points) and 7.2 min (bands at 7 k-points) on 16 vCPUs (Intel Xeon).", "PBEsol+U single point (12 atoms, 25 k-points, spin-polarised): 19 s on 4 vCPUs (Intel Xeon).", "HSE06 single point (12 atoms, 147 k-points, spin-polarised): 2.3 min on 16 vCPUs (Intel Xeon).", "Together these used 3.7 vCPU-hours."]}}